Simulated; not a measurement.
{"material": "amorphous Hf₈₁Mg₁₉ oxide", "family": "amorphous high-κ oxides", "design": {"base": "Hf", "second": "Mg", "second_percent": 19, "third": null, "third_percent": 0, "fourth": null, "fourth_percent": 0, "nitrogen": 0}, "nominal_atomic_percent": {"Hf": 28.83, "Mg": 6.76, "O": 64.41}, "method": "One cell of this glass, which learned potentials quenched from the melt and DFT then relaxed. One cell's values scatter about the glass's. Springs kept the hot anions from pairing. So fast a quench leaves more disorder than a real glass has, and the composition may really crystallise or unmix. VASP then calculated the cells in r²SCAN+rVV10 at one k-point, without spin. A cell counts as relaxed if no force is over 0.15 eV/Å. A learned potential proposes how the ions follow a strain or a field, and directions in which it slides are pinned. That can leave one cell's modulus a fifth too high. The moduli are Voigt's averages, an upper bound. Neighbours are counted within 1.32 times the cation's usual distance to its three nearest anions, and their means are over the cations. The mean bond length averages each kind of bond's median. The formation energy is from the elements' crystals and molecules, whose runs had their own cutoff and k-meshes, with no correction. The electrons' responses are plain r²SCAN's. The spectrum is of independent electrons on a finer mesh, with the empty bands raised by HSE06's shift. Tauc's line is fitted where α is 30,000 to 200,000 per cm, and no gap is given where it ends well below the cells' lowest transitions. The index is at 633 nm, from ε∞ in a finite field, with that spectrum's dispersion.", "check_against_measurements": {"summary": "Against measurements on dense films and bulk glasses of oxides and oxynitrides, this method's mean error, and its root-mean-square error in a change, were: density 1% low and 5% (45 cases); Young's modulus 18% low and 21% (29 cases); index 1% high and 3% (34 cases); dielectric constant κ 3% low and 37% (76 cases); Tauc gap 13% low and 23% (31 cases, and 1 with no value). Over amorphous materials of all sorts, they were 1% high and 2% for 50 bond lengths, and 1% high and 13% for 53 coordination numbers. No formation energy or thermal conductivity was compared.", "properties": {"density": {"bar": "met", "least_change_taken_as_resolved": "12%"}, "Young's modulus": {"bar": "missed, with an error in a change of 21% (23% among films), against a bar of 11% and 64% for predicting no change", "least_change_taken_as_resolved": "26%"}, "refractive index": {"bar": "missed, with an error in a change of 4.1% among films, against a bar of 3.5% and 19% for predicting no change", "least_change_taken_as_resolved": "7%"}, "dielectric constant κ": {"bar": "missed, with an error in a change of 37% (45% among films), against a bar of 15% and 90% for predicting no change", "least_change_taken_as_resolved": "57%"}, "Tauc gap": {"bar": "missed, with an error in a change of 23%, against a bar of 9% and 39% for predicting no change", "least_change_taken_as_resolved": "26%"}, "mean bond length": {"bar": "missed, with an error in a change of 2.7% among films, against a bar of 2% and 22% for predicting no change", "least_change_taken_as_resolved": "4%"}, "mean coordination number": {"bar": "missed, with an error in a change of 13% (15% among films), against a bar of 10% and 69% for predicting no change", "least_change_taken_as_resolved": "17%"}}}, "atoms_in_the_cell": {"Hf": 29, "Mg": 7, "O": 65}, "density_g_per_cm3": 8.737, "youngs_modulus_gpa": 170.9, "mean_coordination": 6.278, "mean_bond_length_angstrom": 2.103, "formation_energy_ev_per_atom": -3.609, "static_dielectric_constant": 17.226, "refractive_index": 2.044, "tauc_gap_ev": 5.433, "bulk_modulus_gpa": 149.553, "shear_modulus_gpa": 65.252, "electronic_dielectric_constant": 4.061, "hse06_gap_between_levels_at_gamma_ev": 5.415, "failures": [], "structure_from_the_learned_potential": {"cubic_cell_side_angstrom": 10.665, "positions_angstrom": {"Hf": [[10.085, 9.361, 3.467], [8.408, 1.545, 8.637], [0.638, 1.197, 2.378], [0.373, 3.41, 6.436], [4.634, 7.242, 4.383], [9.397, 6.671, 1.27], [5.44, 1.589, 3.513], [5.931, 5.097, 1.426], [9.527, 10.071, 10.374], [6.635, 9.45, 6.126], [6.07, 1.576, 0.314], [3.028, 1.272, 0.054], [8.157, 7.79, 8.572], [5.824, 2.002, 7.106], [10.241, 3.96, 3.365], [3.089, 9.596, 2.939], [7.678, 4.642, 9.439], [6.2, 4.419, 4.638], [0.172, 3.31, 10.46], [3.139, 3.705, 8.622], [3.22, 6.325, 0.004], [2.884, 3.683, 2.675], [0.501, 5.867, 8.759], [0.958, 0.714, 8.175], [8.598, 1.176, 5.219], [4.738, 10.083, 8.672], [8.408, 6.989, 4.642], [5.018, 6.909, 7.724], [1.281, 6.523, 3.833]], "Mg": [[1.831, 8.579, 8.409], [3.372, 4.451, 5.7], [6.857, 9.493, 3.023], [4.891, 8.59, 0.861], [10.274, 8.796, 6.551], [2.273, 0.427, 5.45], [1.314, 8.759, 0.651]], "O": [[8.474, 8.279, 2.77], [1.504, 7.22, 9.983], [2.93, 0.2, 8.852], [0.427, 7.683, 2.23], [3.807, 8.22, 8.804], [6.439, 3.506, 2.824], [7.302, 3.203, 7.94], [1.76, 2.291, 9.337], [4.357, 3.291, 7.03], [10.401, 7.691, 4.753], [8.256, 7.867, 6.561], [1.204, 4.964, 2.489], [1.31, 9.913, 6.841], [6.177, 1.05, 8.93], [4.28, 2.033, 1.753], [3.047, 8.084, 1.25], [1.998, 4.667, 7.145], [0.543, 7.366, 7.525], [10.321, 5.303, 0.171], [3.84, 0.407, 4.093], [1.782, 2.529, 1.14], [9.115, 6.034, 8.728], [4.304, 2.491, 9.814], [10.546, 3.912, 8.284], [5.845, 5.967, 3.295], [6.743, 0.1, 4.521], [9.88, 1.554, 7.064], [10.404, 10.095, 1.51], [10.067, 2.785, 1.714], [6.598, 2.464, 5.232], [1.919, 4.701, 9.987], [0.794, 9.757, 9.657], [9.51, 3.009, 4.992], [3.833, 4.861, 1.339], [4.777, 10.455, 0.058], [4.981, 5.726, 5.911], [8.866, 8.137, 10.567], [4.995, 8.792, 2.826], [1.269, 10.341, 3.817], [9.546, 0.775, 3.433], [4.958, 0.162, 6.785], [8.828, 3.156, 9.974], [7.925, 0.633, 10.516], [1.325, 2.596, 3.713], [3.117, 5.618, 4.075], [2.198, 10.63, 1.429], [10.24, 1.266, 9.653], [1.754, 1.96, 6.599], [4.201, 3.287, 4.218], [9.202, 5.691, 3.064], [7.792, 5.274, 5.32], [4.018, 5.555, 8.875], [6.679, 6.24, 8.489], [6.694, 8.076, 4.582], [9.084, 9.652, 8.399], [0.486, 4.99, 4.999], [9.164, 9.872, 5.276], [6.444, 0.605, 2.058], [2.709, 8.067, 4.183], [4.823, 8.278, 6.148], [7.523, 0.614, 6.905], [5.219, 6.771, 0.383], [6.343, 3.631, 0.052], [6.317, 8.767, 8.198], [7.69, 5.74, 0.631]]}}, "structure_relaxed_by_dft": {"cubic_cell_side_angstrom": 10.667, "positions_angstrom": {"Hf": [[10.073, 9.361, 3.46], [8.415, 1.543, 8.641], [0.636, 1.195, 2.378], [0.362, 3.407, 6.439], [4.638, 7.247, 4.398], [9.399, 6.675, 1.264], [5.433, 1.586, 3.521], [5.932, 5.095, 1.431], [9.53, 10.081, 10.376], [6.654, 9.464, 6.132], [6.085, 1.586, 0.317], [3.036, 1.272, 0.056], [8.163, 7.792, 8.567], [5.835, 2.011, 7.12], [10.243, 3.965, 3.359], [3.071, 9.576, 2.936], [7.711, 4.644, 9.449], [6.181, 4.422, 4.646], [0.183, 3.308, 10.461], [3.15, 3.704, 8.624], [3.22, 6.323, 0.008], [2.885, 3.674, 2.674], [0.511, 5.861, 8.751], [0.965, 0.716, 8.179], [8.597, 1.181, 5.216], [4.751, 10.091, 8.675], [8.405, 6.986, 4.644], [5.027, 6.915, 7.736], [1.278, 6.52, 3.826]], "Mg": [[1.834, 8.582, 8.402], [3.359, 4.453, 5.705], [6.84, 9.485, 3.038], [4.89, 8.599, 0.87], [10.278, 8.796, 6.537], [2.261, 0.431, 5.436], [1.313, 8.759, 0.637]], "O": [[8.466, 8.27, 2.765], [1.507, 7.223, 9.975], [2.936, 0.201, 8.844], [0.43, 7.682, 2.224], [3.813, 8.224, 8.806], [6.421, 3.505, 2.827], [7.303, 3.211, 7.957], [1.771, 2.292, 9.335], [4.364, 3.303, 7.021], [10.402, 7.691, 4.749], [8.273, 7.869, 6.566], [1.206, 4.961, 2.481], [1.299, 9.919, 6.833], [6.191, 1.045, 8.939], [4.271, 2.048, 1.749], [3.039, 8.093, 1.257], [1.982, 4.663, 7.158], [0.541, 7.373, 7.521], [10.312, 5.298, 0.159], [3.827, 0.406, 4.073], [1.778, 2.527, 1.131], [9.127, 6.042, 8.722], [4.319, 2.485, 9.797], [10.537, 3.9, 8.296], [5.857, 5.973, 3.302], [6.732, 0.106, 4.519], [9.88, 1.556, 7.063], [10.414, 10.088, 1.509], [10.075, 2.783, 1.721], [6.598, 2.466, 5.235], [1.917, 4.699, 9.984], [0.792, 9.761, 9.647], [9.515, 2.998, 4.977], [3.835, 4.855, 1.336], [4.775, 10.469, 0.06], [4.974, 5.732, 5.923], [8.889, 8.14, 10.56], [4.985, 8.782, 2.843], [1.26, 10.32, 3.814], [9.552, 0.769, 3.431], [4.975, 0.168, 6.794], [8.836, 3.142, 9.988], [7.931, 0.643, 10.536], [1.338, 2.583, 3.713], [3.119, 5.609, 4.069], [2.196, 10.638, 1.426], [10.255, 1.267, 9.661], [1.755, 1.967, 6.598], [4.2, 3.284, 4.223], [9.222, 5.7, 3.068], [7.79, 5.267, 5.322], [4.016, 5.561, 8.876], [6.686, 6.249, 8.525], [6.699, 8.081, 4.595], [9.061, 9.691, 8.406], [0.493, 4.977, 4.995], [9.132, 9.864, 5.271], [6.427, 0.595, 2.062], [2.708, 8.055, 4.191], [4.829, 8.289, 6.155], [7.524, 0.629, 6.898], [5.215, 6.777, 0.389], [6.349, 3.64, 0.051], [6.325, 8.767, 8.202], [7.689, 5.753, 0.645]]}}, "run_times": ["melt and quench on the learned potential PET-MAD-S 1.6 (with VASP's single points, to correct its pressure), 6 runs (99 to 101 atoms): 6,379 to 6,593 s each on 4 vCPUs (AMD EPYC).", "r²SCAN+rVV10 relaxation in VASP, 6 runs (99 to 101 atoms): 293 to 473 s each on 16 vCPUs (AMD EPYC, Intel Xeon).", "r²SCAN response to a field in VASP, 4 runs (99 to 101 atoms): 858 to 1,734 s each on 16 vCPUs (AMD EPYC, Intel Xeon).", "r²SCAN+rVV10 force constants in VASP, 4 runs (99 to 101 atoms): 627 to 842 s each on 16 vCPUs (AMD EPYC).", "r²SCAN+rVV10 elastic constants in VASP, 6 runs (99 to 101 atoms): 774 to 1,447 s each on 16 vCPUs (AMD EPYC, Intel Xeon).", "HSE06 levels in VASP, 4 runs (99 to 101 atoms): 290 to 336 s each on 16 vCPUs (AMD EPYC).", "r²SCAN optical spectrum in VASP, 4 runs (99 to 101 atoms): 483 to 778 s each on 16 vCPUs (AMD EPYC, Intel Xeon)."]}